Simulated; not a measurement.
{"formula": "Ti4MnAl3", "space_group": "P4/mmm", "property": "Bader charges", "method": {"name": "r²SCAN, with Bader's analysis of the density", "program": "our DFT code", "known_error": "In our tests on over 100 crystals, our DFT code's and VASP's mean charges of an element differed by 0.01 e in the median, and by about 0.3 e at most, in perchlorates, where our DFT code's match a calculation with all the electrons."}, "notes": ["Sites are numbered by element in the order of the structure's list, and are given only where an element's atoms differ by 0.05 e or more.", "A Bader charge is not an oxidation state: in a salt it's usually smaller, and in an alloy it also counts how the atoms share the space.", "Our own script averages the atoms' charges, and gives any maximum of the density on a bond between two like atoms of a non-metal or metalloid to those atoms.", "Electrons between the atoms, as in an electride, count as an atom's unless the density has a maximum there."], "caution": "The crystal's structure or ground state is in some doubt; see the notes after the results.", "values": {"mean_charges_e": {"Ti": 0.9, "Mn": -1.27, "Al": -0.77}, "charges_of_unlike_sites_e": {"Ti1": 1.02, "Ti2": 0.78}, "mean_basin_volumes_Å3": {"Ti": 12.1, "Mn": 16.4, "Al": 19.4}}, "structure": {"cell": {"a": 2.977, "c": 13.879}, "sites": [["Ti", "2g", 0, 0, 0.1006], ["Ti", "2g", 0, 0, 0.3639], ["Mn", "1c", 0.5, 0.5, 0], ["Al", "1d", 0.5, 0.5, 0.5], ["Al", "2h", 0.5, 0.5, 0.2328]], "relaxed_in": "r²SCAN", "starting_structure": "a calculated one from the Alexandria database"}, "ground_state": {"method": "r²SCAN", "program": "our DFT code", "energy_above_hull_meV_per_atom": 72, "magnetic_order": "ferrimagnetic", "kind_of_order_is_decided_in_this_method": false}, "notes_on_the_results": {"notes": ["The remaining notes are on the crystal's structure and ground state.", "The magnetic order is undecided, since the lowest states are too close to rank with confidence. DFT often gives a metal weak moments that the real one lacks, so this one's may not be real."]}, "run_times": {"this_property": ["Our DFT code, r²SCAN single point with Bader charges (8 atoms, 784 k-points, spin-polarised): 66 s on 4 vCPUs (AMD EPYC)."]}}